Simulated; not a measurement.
{"film": "amorphous InGaZnO₄ of low density (5.24 g/cm³)", "defect": "one added F", "series": "Added F atoms in amorphous InGaZnO₄ of low density (5.24 g/cm³), from site to site", "method": "Plane-wave PAW DFT in our DFT code, at the one k-point (¼, ¼, ¼) and at the film's own fixed lattice. r²SCAN found the structures, with the middle of a smooth cutoff at 330 eV in the searches and then at 540 eV. HSE06, DD-PBE0 and HISS are single points at those structures, at 510 eV. DD-PBE0 has 1/ε∞ = 0.307 of exact exchange, by the film's calculated ε∞, and HISS is a double range-separated hybrid. An even number of electrons was relaxed without spin, and then tested for a lower magnetic state in r²SCAN, but not in the hybrids. \"HSE06, relaxed\" is no single point, but has each structure converged again in HSE06. At each charge DFT relaxed starting structures about the site. Where a first round of those gave a form of the wanted sort, with an even number of electrons, a learned potential proposed more. The lowest form of that sort was taken, which needn't be the lowest in the cell. Where hops were searched, it then settled, step by step, into any lower minimum that it reaches with its charge kept, either over less than 0.2 eV or, if that minimum is no hop away, by a way no higher than its lowest hop. The film wasn't annealed about it. Only the ion F⁻ was searched, between the film's atoms or in the place of an O that it pushes out. The first starts lay within about 3.5 Å of the chosen O, and were followed wherever they relaxed to. A formation energy has the Fermi level at the same method's conduction edge, counts F from ½F₂ at rest, and has Kumagai and Oba's correction for a charge's images. The edges are from a 2×2×2 mesh through Γ. Electrons that spread over more than a quarter of the atoms are the band's, and give no value. Atoms' charges and spins, lengths and harmonic wavenumbers are r²SCAN's, the last with all but the defect's own atoms held. A free energy adds the ideal gases, those atoms' modes and an O₂'s spin states, less the chosen O's three modes for each O of the film that those atoms include or replace, and no other change in the film's vibrations or edges. To see whether the glass itself had relaxed, each of r²SCAN's forms was undone and relaxed, which can miss a gain. A form one hop away wasn't, and may include one. It's the end of a hop that was recorded, and others may end lower. In, Ga and Zn count as bonded to O, F or N within 2.65, 2.35 and 2.5 Å, and to Cl within 0.35 more. Two anions are bonded within 2.1 Å, or 2.3 with Cl. A metal's count of O leaves out an added O₂. Its bond to O is broken or made if it passes that length by 0.15 Å on both sides. Coordinates are in Å from the middle of the defect's anions, or from the O that has most of a lone hole, as are a form's distances to the chosen site and to other forms. The film's change leaves out any atom that is added or taken out, with its bonds.", "film's_making": "The film is modelled by 8 cubic, periodic and stoichiometric cells of 168 atoms, with no surface and no hydrogen of their own. A learned potential cooled each from a melt, at 10 K/ps from 1,900 to 700 K, in a swollen box that it then released, which left it less dense, with wider voids. r²SCAN relaxed the cells to zero pressure, though a cube keeps a shear stress of about 1 GPa, and aged them: it put a vacancy (neutral, and +2) or a proton at each O, or a hydride beside each metal atom, relaxed, undid that and relaxed again, and kept any form that was over 0.04 eV lower with no O–O or metal–metal bond. A wider search can still find lower ones. A sputtered or ALD film isn't made so, and its structure may differ.", "known_errors": "At 30 sites of ten such defects in three compositions, r²SCAN's search was repeated with up to twice the starts and other random shakes. Of their 55 forms, 51 kept their energy within 0.05 eV. The other four differed by 0.3 to 0.5 eV (20 to 35% of r²SCAN's mean gap), two each way, so a search can miss a lower form. In cells four times as large, relaxed again in r²SCAN at the lower cutoff and with no new search, 55 formation energies moved by 0.13 eV, and 39 levels by 0.12 (root mean squares; both about 9% of that gap). Those of charged added O, of two holes and of two trapped electrons moved by up to 0.5. At the same structures, 16 r²SCAN levels differed in VASP by 0.04 eV, and 47 formation energies by 0.08 (root mean squares; 3 and 6% of that gap).", "lab_check": "No energy or level of this defect in an amorphous film was compared with a measurement, so those and their trends with composition are unchecked. In crystals, the enthalpies of making ZnF₂ and GaF₃ from their metals' oxides and F₂, with O₂ given off, were compared with measured ones, at 298 K and with r²SCAN's harmonic modes. HSE06's were 2.5% off (0.05 eV for each F; a root mean square), within our bar of 0.2 eV, r²SCAN's and DD-PBE0's 3%, and HISS's 6%. HSE06's gap of amorphous InGaZnO₄ is 21% under measured ones, and DD-PBE0's and HISS's are 8 to 9% over.", "cell": {"atoms": "In24 Ga24 Zn24 O96", "side_Å": 13.34, "film's_density_g/cm³": 5.24}, "site": "cell 8, site 75, an O that was chosen at random, apart from its cell's others", "cell's_gap_eV": {"r²SCAN": 1.46, "HSE06": 2.59, "DD-PBE0": 3.84, "HISS": 3.47, "HSE06, relaxed": 2.65}, "calculated_static_permittivity_in_the_correction": 10.0, "charges": [{"charge": "−1", "starting_structures": "45", "it_is": "a fluoride ion", "its_anions": [{"atom": "F", "its_metals_(and_how_many_O_each_has)": "Zn at 2.05 Å (3 O), In at 2.19 Å (4 O)", "Bader_charge_e": -0.8}], "from_the_chosen_site_Å": 5.16, "film's_change": {"furthest_move": "Zn by 0.88 Å", "move_over_0.5_Å": "1 Zn and 3 O", "bonds_broken": "1 In–O and 2 Zn–O", "bonds_made": "1 In–O, 1 Ga–O and 1 Zn–O"}, "atoms_within_3.5_Å_xyz": "F 0.00 0.00 0.00; Zn 0.88 1.81 -0.37; In -0.10 -0.90 1.99; O 1.10 2.02 1.54; O -1.37 -2.22 0.98; Ga -2.08 -1.76 -0.65; O -0.81 -1.88 -2.10; O -1.38 0.60 2.64; O -3.02 -0.14 -0.59; Ga -0.59 2.21 2.18; O 2.03 1.62 -1.84; O 1.69 -0.44 2.71; O -1.92 2.47 0.81; O 1.85 -2.63 -0.30; Ga 0.54 -3.03 -1.55", "its_own_atoms'_wavenumbers_cm⁻¹": [341, 272, 138], "formation_energy_eV": {"r²SCAN": -3.29, "HSE06": -3.18, "DD-PBE0": -3.73, "HISS": -3.68, "HSE06, relaxed": -3.21}, "of_which_the_images'_correction_in_r²SCAN_eV": 0.11, "to_add_for_a_free_energy_eV": {"against": "1 bar of F₂", "100 °C": 0.31}}], "notes": ["At charge −1, this is the form into which it settled while its hops were searched, 0.02 eV under the first search's lowest in r²SCAN."], "note_on_the_runs": "A run of rough relaxations has up to four, with the time of all and the steps of the longest.", "run_times": ["rough r²SCAN relaxations of a search, in our DFT code, 14 runs (168 to 169 atoms): 143 to 1,639 s each on 4 vCPUs (AMD EPYC, Intel Xeon).", "relaxations with a learned potential, and not DFT (169 atoms): 7 s on one shared H100.", "r²SCAN relaxation and single point, in our DFT code, 4 runs (168 to 169 atoms): 256 to 285 s each on 8 vCPUs (AMD EPYC, Intel Xeon).", "single points in HSE06, DD-PBE0, HISS, with the search for lower states, in our DFT code, 2 runs (169 atoms): 60 to 63 s each on one H100.", "HSE06 relaxation and single point, in our DFT code, 2 runs (169 atoms): 28 to 29 s each on one H100.", "r²SCAN force constants by finite differences, in our DFT code, 3 runs (168 to 169 atoms): 261 to 313 s each on 8 vCPUs (AMD EPYC, Intel Xeon).", "the molecule F₂ in each method, with its modes, in our DFT code (2 atoms): 117 s on 8 vCPUs (AMD EPYC).", "rough r²SCAN relaxations of a search, in our DFT code (168 atoms): 48 s on 8 vCPUs (AMD EPYC).", "single points in HSE06, DD-PBE0, HISS, with the search for lower states, in our DFT code (168 atoms): 45 s on one H200.", "HSE06 relaxation and single point, in our DFT code (168 atoms): 22 s on one H200.", "single points in r²SCAN, HSE06, DD-PBE0, HISS, with the search for lower states, in our DFT code (168 atoms): 135 s on one H200.", "single points in HSE06, with the search for lower states, in our DFT code (168 atoms): 37 s on one H200."]}